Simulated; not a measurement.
{"step": "dmap* + N2H4* → Hdmap* + NH2NH*", "abbreviations": {"Hdmap": "1-dimethylamino-2-propanol, C5H13NO", "dmap": "1-dimethylamino-2-propoxide, C5H12NO"}, "face": "Cu(111)", "about": "Part of a network of reactions for the thermal atomic layer deposition of Cu on itself. The slab was cut from the crystal at rev-vdW-DF2's lattice (a = 3.608 Å), and is 6.2 Å thick, with its lowest 50% of atoms held. In rev-vdW-DF2's tests of this slab with Cl, CO and an adatom, a finer k-mesh than the energies' moved an energy of adsorption by up to 0.02 eV (1.4%), a wider cell (where the site was the same) by 0.03 eV (2.2%), and more held layers by 0.04 eV (3.0%), where the percentages are of those energies' mean size.", "method": "Plane-wave PAW DFT in our DFT code. rev-vdW-DF2 made the structures and vibrations, from starts that learned potentials proposed, and r²SCAN+rVV10, optB88-vdW and RPBE are single points on those structures. optB88-vdW is close kin to rev-vdW-DF2, so their agreement shows little, and RPBE has no dispersion, so it binds large fragments too weakly. A star marks what is adsorbed. Each fragment is alone in its cell on a clean face, where a film that grows is crowded and rough. Energies are electronic, with no zero-point energy unless they say so. The slab is Cu64, with its lowest 32 atoms held, in a cell of 0.90 nm² by 25 Å, with a dipole correction. Its k-mesh is 2×2 shifted for structures and 4×4 shifted for energies, which are extrapolated from a Gaussian smearing of 0.2 eV. Each energy had a search for lower electronic states. rev-vdW-DF2's also tested for a magnet, and the other methods have spin only where it found one. Wavenumbers are with the slab held still, so by the reduced mass the stretch of a bond to one of its atoms is too low, by up to about half where that atom is much the lighter. Reactants and products are each at their lowest found, and apart, from runs that aren't among those timed here. Atoms count as bonded within 1.22 times the sum of their covalent radii plus 0.1 Å, and hollows of different stacking aren't told apart.", "search": "The learned potential PET-MAD began 18 scans and 40 guesses with the bonds half made, and refined the lowest, which it also tried at 24 other places. Another learned potential climbed from 32 copies of the lowest tops. DFT tried 3 of the lowest paths, and a lower one may exist. Moves between sites and conformers are taken to be faster than the step. One calculator jumped between all these structures, which is the likely cause of any warning on its trajectory's energy.", "known_errors": ["Against 15 barriers of small molecules on Ru, Rh, Ir and NiAl, derived from measurements (three are those of functionals that match molecular beams, one of them RPBE), the mean absolute error was 0.41 eV (46% of the mean size) in rev-vdW-DF2, 0.50 (55%) in r²SCAN+rVV10, 0.35 (39%) in optB88-vdW and 0.16 (18%) in RPBE. On average rev-vdW-DF2 put the 7 from the gas 0.56 eV (77%) too low, the 5 splittings on the surface 0.29 eV (31%) too low and the 3 recombinations 0.28 eV (22%) too high. In rev-vdW-DF2, 29 differences between them of over 0.2 eV (0.87 on average) were 58% off, and 86% had the right sign. So rev-vdW-DF2 missed our pass mark (0.2 eV and 25%, with differences under 50% off and 85% right in sign). RPBE met it. Trends between faces are barely tested. No measured case had a halogen, a precursor or a large ligand, or was on Mo or a silicide.", "A random 162 steps were searched again on PET-MAD alone, about three times as hard and from another seed. In rev-vdW-DF2 its top was over 0.1 eV lower (about 14% of a typical barrier) in 24, and that much higher in 11. Only 10 of the lower ones were converged saddles that lead to the products, and those were at most 0.5 eV lower.", "As a test of the program alone, VASP made r²SCAN+rVV10 single points on the same structures for 1099 steps of smaller fragments without spin. Its barriers differed from our DFT code's by a mean 0.004 eV (0.6% of their mean size), and by at most 0.03."], "outcome": "The top is a saddle that was converged on DFT's forces, with a negative curvature along its mode. DFT relaxations from its two sides gave the structures before and after it. Those could stop at 0.05 eV/Å, so either may be a shelf and no true minimum.", "top_above_the_reactants_eV": {"rev-vdW-DF2": 0.69, "r²SCAN+rVV10": 0.84, "optB88-vdW": 0.69, "RPBE": 0.65, "range": "0.19 eV, 26% of their mean size (0.15 eV without RPBE)"}, "reaction_energy_eV": {"rev-vdW-DF2": 0.35, "r²SCAN+rVV10": 0.45, "optB88-vdW": 0.39, "RPBE": 0.3, "range": "0.15 eV, 40% of their mean size (0.10 eV without RPBE)", "signs": "agree"}, "rates": {"about": "By transition-state theory, at kT/h over the highest in free energy of the top and the two sides, with no tunnelling, diffusion or count of equivalent paths. Where two fragments meet, a constant is per site, and is to be multiplied by both coverages. The adsorbate's atoms vibrate harmonically on a rigid slab, with imaginary modes and those under 50 cm⁻¹ raised to that, which understates the entropy of what is loosely bound.", "°C": [200, 300, 400], "forward": {"rev-vdW-DF2_zero_point_change_to_the_top_eV": -0.16, "rev-vdW-DF2_prefactor_over_the_top_at_300_°C_per_s": "1.7e+12", "log10_rate_constant_per_s": {"rev-vdW-DF2": [6.7, 7.6, 8.3], "r²SCAN+rVV10": [5.0, 6.3, 7.2], "optB88-vdW": [6.6, 7.6, 8.3], "RPBE": [7.1, 8.0, 8.6], "range": [2.1, 1.7, 1.4], "range_without_RPBE": [1.7, 1.3, 1.1]}}, "backward": {"rev-vdW-DF2_zero_point_change_to_the_top_eV": -0.13, "rev-vdW-DF2_prefactor_over_the_top_at_300_°C_per_s": "4.5e+12", "log10_rate_constant_per_s": {"rev-vdW-DF2": [10.5, 10.9, 11.1], "r²SCAN+rVV10": [9.8, 10.3, 10.6], "optB88-vdW": [10.8, 11.1, 11.4], "RPBE": [10.3, 10.7, 11.0], "range": [1.0, 0.8, 0.8], "range_without_RPBE": [1.0, 0.8, 0.8]}}}, "in_rev-vdW-DF2": {"apart": {"dmap*": "O to 3 Cu; N to 1 Cu", "N2H4*": "N to 1 Cu", "Hdmap*": "N to 1 Cu", "NH2NH*": "N to 2 Cu; N to 1 Cu"}, "along_the_path": {"before": {"eV_against_the_top_on_the_structures_mesh": -0.07, "parting_N20–H21_Å": 1.09, "forming_O7–H21_Å": 1.54, "bonded": "O to 1 Cu; N to 1 Cu (×2)"}, "top": {"eV_against_the_top_on_the_structures_mesh": 0.0, "parting_N20–H21_Å": 1.32, "forming_O7–H21_Å": 1.18, "bonded": "O to 1 Cu; N to 1 Cu (×2)"}, "after": {"eV_against_the_top_on_the_structures_mesh": -0.02, "parting_N20–H21_Å": 1.54, "forming_O7–H21_Å": 1.05, "bonded": "O to 1 Cu; N to 1 Cu (×2)"}}, "at_the_top": {"bonds_to_the_slab_Å": {"O7–Cu(s)": [2.04], "N20–Cu(s)": [2.01], "N23–Cu(s)": [2.1]}, "own_bonds_Å": {"C1–C5": 1.52, "C5–O7": 1.42, "C5–C8": 1.53, "C8–N11": 1.46, "N11–C12": 1.46, "N11–C16": 1.46, "O7–H21": 1.18, "N20–H21": 1.32, "N20–N23": 1.47}, "bader_charge_e": -0.47, "bader_charges_e": {"C1": 0.01, "C5": 0.54, "O7": -1.11, "C8": 0.32, "N11": -0.94, "C12": 0.33, "C16": 0.31, "N20": -0.76, "N23": -0.69}, "work_function_eV": {"clean": 5.02, "with_it": 3.4}, "d_band_centre_of_the_bonded_atoms_when_clean_eV": -2.44, "largest_move_of_a_slab_atom_Å": 0.15, "wavenumbers_cm-1": "625i 41 48 64 75 102 119 140 161 175 191 222 255 278 298 305 329 356 390 391 412 426 474 531 607 678 820 854 893 900 937 1019 1032 1060 1070 1072 1081 1124 1139 1154 1183 1248 1261 1284 1323 1337 1345 1355 1369 1381 1399 1414 1418 1426 1430 1434 1446 1454 1556 1575 2783 2793 2818 2842 2870 2903 2905 2973 2980 2980 3014 3037 3286 3372 3393", "structure_Å": "C1 0.00 0.00 3.47; H2 -0.13 1.09 3.51; H3 0.66 -0.24 2.62; H4 0.49 -0.33 4.40; C5 -1.35 -0.68 3.28; H6 -2.00 -0.41 4.15; O7 -1.99 -0.18 2.12; C8 -1.17 -2.20 3.27; H9 -0.41 -2.45 2.49; H10 -0.74 -2.50 4.26; N11 -2.36 -2.99 2.97; C12 -3.47 -2.74 3.88; H13 -4.35 -3.32 3.56; H14 -3.23 -3.02 4.93; H15 -3.74 -1.67 3.88; C16 -2.03 -4.41 3.03; H17 -2.90 -5.02 2.73; H18 -1.71 -4.72 4.05; H19 -1.20 -4.63 2.33; N20 -4.46 -0.03 1.98; H21 -3.17 -0.09 2.20; H22 -5.03 -0.69 2.52; N23 -5.09 1.30 2.08; H24 -5.98 1.24 2.59; H25 -4.47 1.92 2.62; Cu(s) -1.58 -0.43 0.14; Cu(s) -4.24 -0.48 0.04; Cu(s) -5.44 1.83 0.08"}}, "run_times": ["a search for a fragment's poses with the learned potential PET-MAD (83 atoms): 927 s on 16 vCPUs (Intel Xeon).", "a search for a step's saddles with the learned potential PET-MAD (89 atoms): 2,109 s on 16 vCPUs (AMD EPYC).", "rev-vdW-DF2 search for a saddle and its ends in our DFT code, with the learned potential PET-MAD choosing the steps, 2 runs (89 atoms): 169 to 861 s each on 16 vCPUs (AMD EPYC).", "rev-vdW-DF2 relaxation of a slab in our DFT code (64 atoms): 33 s on 16 vCPUs (AMD EPYC).", "rev-vdW-DF2 single point on a slab in our DFT code, with a search for lower electronic states, 3 runs (64 to 89 atoms): 22 to 1,284 s each on 16 vCPUs (AMD EPYC, Intel Xeon).", "r²SCAN+rVV10 single point on a slab in our DFT code, with a search for lower electronic states, 2 runs (64 to 89 atoms): 210 to 890 s each on 16 vCPUs (AMD EPYC, Intel Xeon).", "optB88-vdW single point on a slab in our DFT code, with a search for lower electronic states, 2 runs (64 to 89 atoms): 73 to 86 s each on 16 vCPUs (AMD EPYC, Intel Xeon).", "RPBE single point on a slab in our DFT code, with a search for lower electronic states, 2 runs (64 to 89 atoms): 50 to 93 s each on 16 vCPUs (AMD EPYC, Intel Xeon).", "searches for saddles and their ends with a learned potential, and not DFT (89 atoms): 10 s on one shared H100.", "rev-vdW-DF2 force constants of an adsorbate by finite differences in our DFT code, 5 runs (89 atoms): 393 to 2,336 s each on 16 vCPUs (AMD EPYC, Intel Xeon)."]}